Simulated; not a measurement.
{"formula": "YN", "space_group": "Fm-3m", "property": "point defect", "of": {"defect": "interstitial Li"}, "method": {"name": "HSE06 supercell at one k-point, with the atoms held where r²SCAN left them after a search in PBEsol, and corrected for its size", "program": "VASP 6.6.1, with our DFT code for the band gap and the permittivities, and pydefect 0.10.1 for the correction", "known_error": "This sort of defect wasn't checked systematically, but donors' levels deeper than 0.1 eV were 0.3 eV from measured ones on average, and anion vacancies' 0.5 eV."}, "notes": ["Charges from +1 to −1 were calculated, in a supercell of 54 atoms whose images lie 10.4 Å apart. There, at one mean-value k-point, away from Γ, VASP relaxed four defect structures with PBEsol, and then, with r²SCAN, the best at each charge that the defect held. A relaxation stops, often at its first step in the second functional, once it is predicted to gain under 4 meV more in the first or 8 meV in the second, and that gain is counted. One that runs out of steps may have up to 50 meV left. The size correction (after Kumagai and Oba) uses a static permittivity of 79.", "Only the nearest neighbours are listed, so longer bonds may be left out.", "A shallow level's depth isn't the hybrid's own, since the model takes its mass and permittivity from the study in r²SCAN."], "caution": "Some of these results are doubtful; see the notes after them.", "values": {"host_band_gap_eV": 1.1, "stable_charges": [1, 0], "transition_levels": [{"charges": "+1/0", "above_valence_band_eV": 1.1, "below_conduction_band_eV": 0.0, "kind": "shallow donor"}]}, "structure": {"cell": {"a": 4.896}, "sites": [["Y", "4a", 0, 0, 0], ["N", "4b", 0.5, 0.5, 0.5]], "relaxed_in": "r²SCAN", "starting_structure": "a measured one from the Crystallography Open Database"}, "ground_state": {"method": "r²SCAN", "program": "our DFT code", "energy_above_hull_meV_per_atom": 0, "magnetic_order": "none"}, "notes_on_the_results": {"notes": ["VASP then ran HSE06 on two of the defect's structures and on the perfect cell, with the atoms held. Those are the states that were stable in r²SCAN or might become so, and the hybrid hasn't tested any other charge. The valence-band top is the perfect cell's highest level, moved by r²SCAN's step from its k-point to the true top, and the gap of 1.1 eV is HSE06's by our DFT code.", "As the Fermi level rises through the gap, the defect's charge goes from +1 to 0. (+1/0) is shallow: no deeper state of its electron was found, and a hydrogen-like model with a calculated band mass of 0.23 free-electron masses binds it by under 0.01 eV. No negative state was found to be stable in the gap.", "Counting from the valence-band top, the study from r²SCAN's energies, in the same gap, has (+1/0) shallow, under 0.01 eV from the conduction-band bottom by a hydrogen-like model.", "At a charge of +1, it has 4 N at 2.06 Å and 4 Y at 2.30 Å.", "In HSE06 some of the charge is in a band at a charge of 0, so that state is left out.", "These further numbers aren't settled. A state at a charge of 0 isn't counted, since some of the charge is in a band. If it is counted, then by HSE06's own states, at +1 and 0, (+1/0) lies 0.63 eV inside the conduction band. The energy of so spread an electron depends on the cell. At its one k-point, the perfect crystal's lowest empty level lies 0.89 eV above the conduction-band bottom, and the electron gains up to 0.17 eV by exchange with itself.", "The remaining notes are on the crystal's structure and ground state.", "At its size, the gap in r²SCAN is typically 20 to 40% too narrow, by our tests, and can be under half the real one."]}, "run_times": {"this_property": ["Our DFT code, r²SCAN single point (2 atoms, 7×7×7 k-mesh): 4 s on 4 vCPUs (AMD EPYC).", "Our DFT code, HSE06 single point (2 atoms, 8×8×8 k-mesh): 4 s on 16 vCPUs (AMD EPYC).", "Our DFT code, r²SCAN single point with band energies (2 atoms, 9×9×9 k-mesh, bands at 4 k-points): 7 s on 4 vCPUs (Intel Xeon).", "Our DFT code, r²SCAN DFPT Γ-point phonons, permittivity and Born charges with their ground state (2 atoms, 9×9×9 k-mesh, 15×15×15 k-mesh for the density and further k-points of its own for the field's response): 22 s on 4 vCPUs (Intel Xeon).", "pydefect, finite-size charge corrections, 5 runs: 2 to 3 s each on 4 vCPUs, summing to 12 s.", "Its runs, timed or not, include those on the perfect crystal, and the semilocal search for the defect's structures."]}}